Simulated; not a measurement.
{"formula": "Ca2HfPt4Si3", "space_group": "P-4m2", "property": "electric field gradients and quadrupole couplings", "method": {"name": "r²SCAN", "program": "our DFT code", "known_error": "In our tests on 74 crystals, 83 quadrupole couplings of various elements lay typically 10% from the measured ones, and within 25% four times in five, though small ones can be far off."}, "notes": ["The gradients are for atoms at rest. Vzz is the tensor's principal value of largest size. A coupling is the size of eQVzz/h, for the isotope's tabulated quadrupole moment Q (Stone, IAEA, INDC(NDS)-0833, 2021). A site's number counts its element's sites in the structure's order. The gradients are calculated with harder PAW data than usual, which can change the gradients at elements other than Pt by about a tenth.", "Spin–orbit coupling is left out, which can move the gradients at and beside Hf and Pt. In our tests it moved some heavy elements' by next to nothing, and Bi's in Bi₂Se₃ by over half."], "caution": "Some of these results are doubtful; see the notes after them.", "values": {"sites": {"Ca": {"Vzz_1e21_V_per_m2": 0.97, "asymmetry": 0.94, "isotope": "43Ca", "quadrupole_coupling_size_MHz": 0.954, "highest_NQR_line_MHz": 0.185}, "Hf": {"Vzz_1e21_V_per_m2": 7.11, "asymmetry": 0.0, "isotope": "177Hf", "quadrupole_coupling_size_MHz": 579, "highest_NQR_line_MHz": 124}, "Si1": {"Vzz_1e21_V_per_m2": 2.47, "asymmetry": 0.0}, "Si2": {"Vzz_1e21_V_per_m2": -1.98, "asymmetry": 0.16}}}, "structure": {"cell": {"a": 4.156, "c": 10.658}, "sites": [["Ca", "2g", 0, 0.5, 0.2655], ["Hf", "1a", 0, 0, 0], ["Pt", "1c", 0.5, 0.5, 0.5], ["Pt", "1d", 0, 0, 0.5], ["Pt", "2g", 0, 0.5, 0.849], ["Si", "1b", 0.5, 0.5, 0], ["Si", "2g", 0, 0.5, 0.6253]], "relaxed_in": "r²SCAN", "starting_structure": "a calculated one from the Alexandria database"}, "ground_state": {"method": "r²SCAN", "program": "our DFT code", "energy_above_hull_meV_per_atom": 73, "magnetic_order": "none"}, "notes_on_the_results": {"notes": ["At Pt1, a coarser mesh of k-points changes the gradient by 7%.", "At Pt2, a coarser mesh of k-points changes the gradient by 9%.", "By Löwdin's projections, Pt1's d orbitals hold 9.00 electrons, and dxy + dx²−y² − (dxz + dyz)/2 − dz² is −0.06, with z along the axis of Vzz; Pt2's d orbitals hold 9.00 electrons, and dxy + dx²−y² − (dxz + dyz)/2 − dz² is −0.06, with z along the axis of Vzz; Pt3's d orbitals hold 8.94 electrons, and dxy + dx²−y² − (dxz + dyz)/2 − dz² is +0.03, with z along the axis of Vzz. These counts move charge from anions to cations, so they compare only between sites with like neighbours, and to about 0.03 electron. A positive imbalance makes Vzz more positive, but uneven p orbitals, which aren't counted, often outweigh it.", "The gradient at Pt1, Pt2 and Pt3 is what is left of large parts that cancel. In our repeats of gradients over 0.3 × 10²¹ V/m² that passed our other checks, our DFT code's and VASP's sizes differed by over a quarter at 3 of 36 sites of Pd and 12 of 55 of Pt.", "At Ca, Hf, Si1 and Si2, a coarser mesh of k-points may change the gradient by up to a quarter, or by 0.04 × 10²¹ V/m² where it is small.", "Where the asymmetry is near 1, Vzz's sign and axis say little."]}, "run_times": {"this_property": ["Our DFT code, r²SCAN single point with electric field gradients (10 atoms, 2,250 k-points, 800 eV cutoff): 72 s on 16 vCPUs (AMD EPYC).", "Our DFT code, r²SCAN single point with electric field gradients (10 atoms, 968 k-points, 800 eV cutoff): 1.8 min on 4 vCPUs (AMD EPYC).", "Our DFT code, r²SCAN single point (10 atoms, 486 k-points): 34 s on 4 vCPUs (AMD EPYC).", "Together these used 29 vCPU-minutes."]}}